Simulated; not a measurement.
{"material": "monolayer GeS on ZrC(100)", "family": "contacts to monolayer semiconductors", "design": {"channel": "GeS", "contact": "ZrC", "face": null}, "system": "monolayer GeS on ZrC(100)", "channel": "GeS", "contact": "ZrC", "contact_structure": "rock salt", "contact_face": "(100)", "method": "One unstrained sheet on a slab of the contact, relaxed in r²SCAN+rVV10 by our DFT code, with 0.1 eV of Gaussian smearing, from a structure that the learned potential PET-MAD had chosen and relaxed. The free sheet's HSE06 band edges, with spin–orbit shifts from r²SCAN in VASP, are placed by the electrostatic potential at the sheet's innermost atoms. The values are the cells' weighted mean.", "check_against_measurements": {"summary": "Against published spectra of 18 monolayers on clean conductors (such as those of Bruix et al.), hole barriers were 0.20 eV off (root mean square, and 0.64 at worst), and the change from one channel to another 0.13 eV off, while three monolayer transistors' electron barriers (Xing et al. and Liu et al.) were 0.16 to 0.63 eV under the calculated ones. The change from one contact to another is much less sure: in those spectra it was 0.23 eV off, no better than predicting no change (0.20), and in devices, mostly of thicker flakes that were calculated as one sheet, it was 0.34 eV off against 0.42, a gain that rests on one laboratory's series, with only 5 of 14 large calculated changes measured at half their size or more. One more measured contact gave no result, as its relaxation didn't settle. A later comparison, with one spectrum each of MoSSe, WSSe, PtTe₂, phosphorene, arsenene and PbI₂ (such as that of Sakano et al.), was worse: their hole barriers were 0.38 eV off (0.73 for phosphorene), and a change of channel 0.41 eV, against 0.73 for predicting none. Beyond those, only the dichalcogenides of Mo and W, PtSe₂, InSe and GaSe were compared. The other properties, the metallic compounds and most of the other contacts weren't.", "properties": {"electron barrier": {"bar": "missed, with an error of 0.23 eV in a change of contact in spectra, against 0.20 for predicting no change, though it met the bar in devices and, over all the spectra, for a change of channel", "least_change_taken_as_resolved": "0.45 eV"}, "hole barrier": {"bar": "missed, with an error of 0.23 eV in a change of contact in spectra, against 0.20 for predicting no change, though it met the bar in devices and, over all the spectra, for a change of channel", "least_change_taken_as_resolved": "0.45 eV"}}, "failed": {"a barrier's change between two contacts, against spectra": "an error in a change of 0.23 eV, against a bar of 0.40 and 0.20 for predicting no change, though it beat that against devices"}}, "limits": "This is an ideal, clean and static contact to an undoped sheet, unlike a metal that is evaporated straight onto one. The free sheet's edges are moved rigidly, which leaves out the contact's screening of the gap and the mixing of their states. Barriers read from transistors can be far lower. Only pure Fe, Co and Ni have spin, and no charge density wave is looked for, though a contact's free top layer can relax into one. The sheet can shift one thin slab's work function by up to about 0.3 eV.", "caution": "Some of these results are doubtful; see the notes after them.", "definitions": "The electron barrier is the sheet's conduction edge less the Fermi level, and the hole barrier the Fermi level less its valence edge. The spacing is between the two facing planes of atoms. The work of separation parts the two without letting either relax.", "free_sheet": {"structure": "puckered", "lattice_A": [3.532, 4.607], "ionisation_energy_eV": 5.555, "electron_affinity_eV": 3.155}, "values": {"electron_barrier_eV": 1.325, "hole_barrier_eV": 1.075, "work_function_of_slab_underside_eV": 3.99, "vacuum_level_change_on_adding_sheet_eV": 0.512, "rigid_work_of_separation_J_per_m2": 0.921, "spacing_between_outer_planes_A": 2.792}, "cells": [{"contact_thickness": "4 planes", "contact_strains": [0.0015, -0.0205], "area_A2": 65.09, "weight": 0.5, "values": {"electron_barrier_eV": 1.268, "hole_barrier_eV": 1.132, "work_function_of_slab_underside_eV": 3.932, "vacuum_level_change_on_adding_sheet_eV": 0.511, "rigid_work_of_separation_J_per_m2": 0.926, "spacing_between_outer_planes_A": 2.79}, "largest_force_eV_per_A": 0.021, "structure_from_learned_potential": {"cell_A": [[0.0, 4.607, 0.0], [-14.13, 0.0, 0.0], [0.0, 0.0, 26.709]], "symbols": ["Ge", "Ge", "S", "S", "Ge", "Ge", "S", "S", "Ge", "Ge", "S", "S", "Ge", "Ge", "S", "S", "Zr", "Zr", "Zr", "Zr", "Zr", "Zr", "C", "C", "C", "C", "C", "C", "Zr", "Zr", "Zr", "Zr", "Zr", "Zr", "C", "C", "C", "C", "C", "C", "Zr", "Zr", "Zr", "Zr", "Zr", "Zr", "C", "C", "C", "C", "C", "C", "Zr", "Zr", "Zr", "Zr", "Zr", "Zr", "C", "C", "C", "C", "C", "C"], "positions_A": [[-14.133, 3.045, 16.13], [-12.431, 5.782, 19.354], [-14.133, 4.278, 18.998], [-12.171, 6.508, 16.885], [-10.383, 3.484, 16.871], [-8.905, 5.682, 19.709], [-10.658, 4.134, 19.207], [-8.803, 6.347, 17.41], [-7.065, 3.351, 17.134], [-5.236, 5.683, 19.705], [-7.067, 4.102, 19.415], [-5.332, 6.347, 17.404], [-3.752, 3.49, 16.868], [-1.711, 5.78, 19.35], [-3.481, 4.132, 19.201], [-1.968, 6.512, 16.879], [-2.398, 2.293, 14.033], [-0.001, 0.034, 13.976], [-7.066, 2.307, 14.018], [-4.709, -0.001, 14.041], [-11.732, 2.292, 14.032], [-9.422, -0.001, 14.04], [-14.128, 2.303, 14.142], [-11.776, -0.023, 13.996], [-4.702, 2.303, 14.04], [-2.346, -0.024, 13.997], [-9.422, 2.305, 14.041], [-7.062, 0.025, 14.01], [-2.355, 0.0, 11.709], [0.0, 2.303, 11.709], [-7.065, 0.0, 11.709], [-4.71, 2.303, 11.709], [-11.775, 0.0, 11.709], [-9.42, 2.303, 11.709], [-14.13, 0.0, 11.742], [-11.775, 2.303, 11.742], [-4.71, 0.0, 11.742], [-2.355, 2.303, 11.742], [-9.42, 0.0, 11.742], [-7.065, 2.303, 11.742], [-2.355, 2.303, 9.379], [0.0, 0.0, 9.379], [-7.065, 2.303, 9.379], [-4.71, 0.0, 9.379], [-11.775, 2.303, 9.379], [-9.42, 0.0, 9.379], [-14.13, 2.303, 9.341], [-11.775, 0.0, 9.341], [-4.71, 2.303, 9.341], [-2.355, 0.0, 9.341], [-9.42, 2.303, 9.341], [-7.065, 0.0, 9.341], [-2.355, 0.0, 7.072], [-14.13, 2.303, 7.072], [-7.065, 0.0, 7.072], [-4.71, 2.303, 7.072], [-11.775, 0.0, 7.072], [-9.42, 2.303, 7.072], [0.0, 0.0, 7.0], [-11.775, 2.303, 7.0], [-4.71, 0.0, 7.0], [-2.355, 2.303, 7.0], [-9.42, 0.0, 7.0], [-7.065, 2.303, 7.0]]}, "structure_after_dft": {"cell_A": [[0.0, 4.607, 0.0], [-14.13, 0.0, 0.0], [0.0, 0.0, 26.709]], "symbols": ["Ge", "Ge", "S", "S", "Ge", "Ge", "S", "S", "Ge", "Ge", "S", "S", "Ge", "Ge", "S", "S", "Zr", "Zr", "Zr", "Zr", "Zr", "Zr", "C", "C", "C", "C", "C", "C", "Zr", "Zr", "Zr", "Zr", "Zr", "Zr", "C", "C", "C", "C", "C", "C", "Zr", "Zr", "Zr", "Zr", "Zr", "Zr", "C", "C", "C", "C", "C", "C", "Zr", "Zr", "Zr", "Zr", "Zr", "Zr", "C", "C", "C", "C", "C", "C"], "positions_A": [[-14.13, 3.094, 16.193], [-12.455, 5.778, 19.353], [-14.131, 4.233, 18.984], [-12.176, 6.489, 16.874], [-10.406, 3.51, 16.924], [-8.908, 5.752, 19.733], [-10.67, 4.172, 19.248], [-8.77, 6.415, 17.432], [-7.066, 3.481, 17.234], [-5.224, 5.751, 19.732], [-7.066, 4.174, 19.535], [-5.362, 6.415, 17.432], [-3.726, 3.509, 16.924], [-1.677, 5.778, 19.353], [-3.462, 4.172, 19.248], [-1.954, 6.488, 16.874], [-2.374, 2.292, 14.033], [0.0, 0.032, 13.974], [-7.065, 2.3, 14.017], [-4.705, -0.009, 14.039], [-11.756, 2.292, 14.033], [-9.425, -0.009, 14.039], [-14.13, 2.299, 14.12], [-11.775, -0.024, 14.001], [-4.706, 2.296, 14.036], [-2.356, -0.024, 14.001], [-9.424, 2.296, 14.036], [-7.065, 0.011, 14.022], [-2.355, 0.0, 11.705], [0.0, 2.303, 11.705], [-7.065, 0.0, 11.705], [-4.71, 2.303, 11.705], [-11.775, 0.0, 11.705], [-9.42, 2.303, 11.705], [-14.13, 0.0, 11.721], [-11.775, 2.303, 11.721], [-4.71, 0.0, 11.721], [-2.355, 2.303, 11.721], [-9.42, 0.0, 11.721], [-7.065, 2.303, 11.721], [-2.355, 2.303, 9.366], [0.0, 0.0, 9.366], [-7.065, 2.303, 9.366], [-4.71, 0.0, 9.366], [-11.775, 2.303, 9.366], [-9.42, 0.0, 9.366], [-14.13, 2.303, 9.336], [-11.775, 0.0, 9.336], [-4.71, 2.303, 9.336], [-2.355, 0.0, 9.336], [-9.42, 2.303, 9.336], [-7.065, 0.0, 9.336], [-2.355, 0.0, 7.069], [-14.13, 2.303, 7.069], [-7.065, 0.0, 7.069], [-4.71, 2.303, 7.069], [-11.775, 0.0, 7.069], [-9.42, 2.303, 7.069], [0.0, 0.0, 7.015], [-11.775, 2.303, 7.015], [-4.71, 0.0, 7.015], [-2.355, 2.303, 7.015], [-9.42, 0.0, 7.015], [-7.065, 2.303, 7.015]]}}, {"contact_thickness": "5 planes", "contact_strains": [0.0015, -0.0205], "area_A2": 65.09, "weight": 0.5, "values": {"electron_barrier_eV": 1.382, "hole_barrier_eV": 1.018, "work_function_of_slab_underside_eV": 4.048, "vacuum_level_change_on_adding_sheet_eV": 0.513, "rigid_work_of_separation_J_per_m2": 0.916, "spacing_between_outer_planes_A": 2.795}, "largest_force_eV_per_A": 0.022, "structure_from_learned_potential": {"cell_A": [[0.0, 4.607, 0.0], [-14.13, 0.0, 0.0], [0.0, 0.0, 29.089]], "symbols": ["Ge", "Ge", "S", "S", "Ge", "Ge", "S", "S", "Ge", "Ge", "S", "S", "Ge", "Ge", "S", "S", "Zr", "Zr", "Zr", "Zr", "Zr", "Zr", "C", "C", "C", "C", "C", "C", "Zr", "Zr", "Zr", "Zr", "Zr", "Zr", "C", "C", "C", "C", "C", "C", "Zr", "Zr", "Zr", "Zr", "Zr", "Zr", "C", "C", "C", "C", "C", "C", "Zr", "Zr", "Zr", "Zr", "Zr", "Zr", "C", "C", "C", "C", "C", "C", "Zr", "Zr", "Zr", "Zr", "Zr", "Zr", "C", "C", "C", "C", "C", "C"], "positions_A": [[-13.181, 3.495, 19.238], [-11.14, 5.784, 21.721], [-12.912, 4.14, 21.572], [-11.397, 6.518, 19.253], [-9.427, 3.045, 18.504], [-7.734, 5.782, 21.728], [-9.436, 4.278, 21.369], [-7.471, 6.501, 19.261], [-5.685, 3.479, 19.251], [-4.208, 5.68, 22.089], [-5.962, 4.132, 21.587], [-4.106, 6.343, 19.789], [-2.375, 3.355, 19.511], [-0.539, 5.69, 22.073], [-2.368, 4.103, 21.792], [-0.637, 6.354, 19.772], [-2.356, 2.307, 16.388], [0.0, -0.0, 16.41], [-7.023, 2.292, 16.402], [-4.712, -0.002, 16.41], [-11.818, 2.293, 16.403], [-9.421, 0.033, 16.347], [-14.122, 2.304, 16.416], [-11.765, -0.023, 16.373], [-4.712, 2.303, 16.421], [-2.352, 0.024, 16.386], [-9.419, 2.302, 16.52], [-7.066, -0.024, 16.373], [-2.355, 0.0, 14.079], [0.0, 2.303, 14.079], [-7.065, 0.0, 14.079], [-4.71, 2.303, 14.079], [-11.775, 0.0, 14.079], [-9.42, 2.303, 14.079], [-14.13, 0.0, 14.115], [-11.775, 2.303, 14.115], [-4.71, 0.0, 14.115], [-2.355, 2.303, 14.115], [-9.42, 0.0, 14.115], [-7.065, 2.303, 14.115], [-2.355, 2.303, 11.725], [0.0, 0.0, 11.725], [-7.065, 2.303, 11.725], [-4.71, 0.0, 11.725], [-11.775, 2.303, 11.725], [-9.42, 0.0, 11.725], [-14.13, 2.303, 11.722], [-11.775, 0.0, 11.722], [-4.71, 2.303, 11.722], [-2.355, 0.0, 11.722], [-9.42, 2.303, 11.722], [-7.065, 0.0, 11.722], [-2.355, 0.0, 9.386], [-14.13, 2.303, 9.386], [-7.065, 0.0, 9.386], [-4.71, 2.303, 9.386], [-11.775, 0.0, 9.386], [-9.42, 2.303, 9.386], [0.0, 0.0, 9.35], [-11.775, 2.303, 9.35], [-4.71, 0.0, 9.35], [-2.355, 2.303, 9.35], [-9.42, 0.0, 9.35], [-7.065, 2.303, 9.35], [-2.355, 2.303, 7.078], [0.0, 0.0, 7.078], [-7.065, 2.303, 7.078], [-4.71, 0.0, 7.078], [-11.775, 2.303, 7.078], [-9.42, 0.0, 7.078], [0.0, 2.303, 7.0], [-11.775, 0.0, 7.0], [-4.71, 2.303, 7.0], [-2.355, 0.0, 7.0], [-9.42, 2.303, 7.0], [-7.065, 0.0, 7.0]]}, "structure_after_dft": {"cell_A": [[0.0, 4.607, 0.0], [-14.13, 0.0, 0.0], [0.0, 0.0, 29.089]], "symbols": ["Ge", "Ge", "S", "S", "Ge", "Ge", "S", "S", "Ge", "Ge", "S", "S", "Ge", "Ge", "S", "S", "Zr", "Zr", "Zr", "Zr", "Zr", "Zr", "C", "C", "C", "C", "C", "C", "Zr", "Zr", "Zr", "Zr", "Zr", "Zr", "C", "C", "C", "C", "C", "C", "Zr", "Zr", "Zr", "Zr", "Zr", "Zr", "C", "C", "C", "C", "C", "C", "Zr", "Zr", "Zr", "Zr", "Zr", "Zr", "C", "C", "C", "C", "C", "C", "Zr", "Zr", "Zr", "Zr", "Zr", "Zr", "C", "C", "C", "C", "C", "C"], "positions_A": [[-13.154, 3.505, 19.294], [-11.106, 5.777, 21.723], [-12.891, 4.17, 21.617], [-11.378, 6.486, 19.244], [-9.425, 3.099, 18.571], [-7.753, 5.777, 21.726], [-9.429, 4.231, 21.357], [-7.476, 6.484, 19.247], [-5.704, 3.506, 19.301], [-4.206, 5.748, 22.107], [-5.968, 4.17, 21.624], [-4.07, 6.412, 19.806], [-2.367, 3.476, 19.601], [-0.522, 5.749, 22.1], [-2.364, 4.172, 21.902], [-0.661, 6.413, 19.798], [-2.355, 2.301, 16.381], [0.005, -0.008, 16.405], [-7.048, 2.292, 16.399], [-4.715, -0.008, 16.405], [-11.793, 2.292, 16.399], [-9.42, 0.03, 16.34], [-14.127, 2.294, 16.405], [-11.776, -0.024, 16.368], [-4.714, 2.294, 16.406], [-2.355, 0.009, 16.39], [-9.42, 2.3, 16.491], [-7.064, -0.024, 16.368], [-2.355, 0.0, 14.069], [0.0, 2.303, 14.069], [-7.065, 0.0, 14.069], [-4.71, 2.303, 14.069], [-11.775, 0.0, 14.069], [-9.42, 2.303, 14.069], [-14.13, 0.0, 14.094], [-11.775, 2.303, 14.094], [-4.71, 0.0, 14.094], [-2.355, 2.303, 14.094], [-9.42, 0.0, 14.094], [-7.065, 2.303, 14.094], [-2.355, 2.303, 11.72], [0.0, 0.0, 11.72], [-7.065, 2.303, 11.72], [-4.71, 0.0, 11.72], [-11.775, 2.303, 11.72], [-9.42, 0.0, 11.72], [-14.13, 2.303, 11.713], [-11.775, 0.0, 11.713], [-4.71, 2.303, 11.713], [-2.355, 0.0, 11.713], [-9.42, 2.303, 11.713], [-7.065, 0.0, 11.713], [-2.355, 0.0, 9.372], [-14.13, 2.303, 9.372], [-7.065, 0.0, 9.372], [-4.71, 2.303, 9.372], [-11.775, 0.0, 9.372], [-9.42, 2.303, 9.372], [0.0, 0.0, 9.338], [-11.775, 2.303, 9.338], [-4.71, 0.0, 9.338], [-2.355, 2.303, 9.338], [-9.42, 0.0, 9.338], [-7.065, 2.303, 9.338], [-2.355, 2.303, 7.075], [0.0, 0.0, 7.075], [-7.065, 2.303, 7.075], [-4.71, 0.0, 7.075], [-11.775, 2.303, 7.075], [-9.42, 0.0, 7.075], [0.0, 2.303, 7.018], [-11.775, 0.0, 7.018], [-4.71, 2.303, 7.018], [-2.355, 0.0, 7.018], [-9.42, 2.303, 7.018], [-7.065, 0.0, 7.018]]}}], "notes_on_the_results": {"notes": ["in the first cell, the atoms of the sheet's lowest plane lie from 2.16 to 3.20 Å over the contact's top plane, and the barriers are means over places that differ by up to 0.25 eV", "in the second cell, the atoms of the sheet's lowest plane lie from 2.17 to 3.20 Å over the contact's top plane, and the barriers are means over places that differ by up to 0.25 eV", "a bond in the sheet has changed by over 10%, so the barriers only say where the free sheet's edges would lie"]}, "run_times": ["starting structure from the learned potential PET-MAD, 2 runs (64 to 76 atoms): 55 to 61 s each on 16 vCPUs (AMD EPYC).", "r²SCAN+rVV10 relaxation in our DFT code, 2 runs (64 to 76 atoms): 235 to 380 s each on 16 vCPUs (AMD EPYC, Intel Xeon).", "r²SCAN+rVV10 single point in our DFT code (64 atoms): 131 s on 16 vCPUs (AMD EPYC).", "r²SCAN+rVV10 single points on the whole and its two parts in our DFT code, 2 runs (64 to 76 atoms): 169 to 201 s each on 16 vCPUs (AMD EPYC).", "r²SCAN+rVV10 single point in our DFT code (76 atoms): 122 s on 60 vCPUs (Intel Xeon)."]}